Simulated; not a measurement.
{"formula": "C12H17Cl3N2Pd", "space_group": "P-1", "property": "relaxed structure and formation energy", "method": {"name": "r²SCAN+rVV10", "program": "dft", "known_error": "On molecular and organic crystals with hydrogen in our tests, none with a Hubbard U, it put 14 formation energies 0.1 eV per atom below their measured enthalpies, and made volumes 5% too small, on average. Its competing phases and elements may have used any of our builds. Put on one zero, their energies agreed within 0.13 meV per atom in nine of ten, but about one magnetic run in fifty ended in another state."}, "notes": ["The hull is built from a list of measured and predicted phases of these elements, in the same method. Most of those were relaxed by a learned potential and then loosely by DFT, which in a few left the potential's cell as it was.", "In our tests the cohesive energies of 22 transition metals missed by 0.4 eV per atom on average, and a compound carries its elements' errors in proportion.", "The formation energy leaves out zero-point energy, which matters with so much hydrogen.", "The cohesive energy is relative to free atoms, and not to free molecules.", "An organic compound can lie far above the hull and still keep, since its bonds change only over high barriers.", "The groups are judged by their atoms' distances, and leave out bonds to metals.", "A label such as N1 counts that element's sites, in the structure's order.", "The formation energy is relative to N₂ molecules, H₂ molecules, fcc Pd (ferromagnetic in r²SCAN+rVV10, unlike the real metal; the moments lower that metal by about 10 meV per Pd atom), graphite and Cl₂ molecules.", "Our list of phases has no other structure of this formula, so none was compared.", "In a crystal of molecules, the gap in r²SCAN+rVV10 was typically 35 to 45% narrower than by G₀W₀ in our tests."], "values": {"formation_energy_eV_per_atom": -0.161, "energy_above_hull_meV_per_atom": 196, "cohesive_energy_eV_per_atom": 4.45, "band_gap_eV": 2.81, "gap_is_direct": true, "least_direct_gap_eV": 2.81, "density_g_per_cm3": 1.85, "volume_Å3_per_atom": 10.32, "magnetic_order": "none", "covalent_groups_of_non_metals_per_formula_unit": {"C12H17ClN2": 1}, "dimensions_of_bonding": 0, "is_polar": false, "nearest_neighbours_Å": {"H–C": 1.08, "N–C": 1.28, "C–C": 1.38, "C–Cl": 1.74, "N–Pd": 2.01, "Pd–Cl": 2.31}, "neighbours": {"N1": "3 C (2 at 1.48 and 1 at 1.49 Å) and 1 Pd at 2.12 Å", "N2": "2 C at 1.28 and 1.46 Å (119° apart) and 1 Pd at 2.01 Å", "H1, H2, H3, H4, H5, H6, H7, H8, H9, H10, H11, H12, H13, H14, H15, H16 and H17": "1 C at 1.08 to 1.10 Å", "Pd": "2 N at 2.01 and 2.12 Å and 2 Cl at 2.31 and 2.32 Å [PdN₂Cl₂ square, angles 86 to 95°]", "C1 and C5": "3 H at 1.08 to 1.10 Å and 1 N at 1.48 Å", "C2 and C3": "2 H at 1.09 to 1.10 Å (107 to 108° apart), 1 N at 1.46 to 1.49 Å and 1 C at 1.52 Å (N–C–C 110 to 115°)", "C4": "2 H at 1.09 Å (108° apart) and 2 C at 1.52 Å (C–C–C 116°)", "C6, C7, C8 and C9": "1 H at 1.08 to 1.09 Å and 2 C at 1.38 to 1.40 Å (C–C–C 119 to 121°)", "C10": "1 H at 1.09 Å, 1 N at 1.28 Å and 1 C at 1.45 Å (N–C–C 129°)", "C11": "2 C at 1.39 Å (122° apart) and 1 Cl at 1.74 Å", "C12": "3 C (2 at 1.40 and 1 at 1.45 Å)", "Cl1 and Cl2": "1 Pd at 2.31 to 2.32 Å", "Cl3": "1 C at 1.74 Å"}, "lowest_mixture_of_other_formulas": [{"formula": "CH4", "space_group": "I-43m", "share_of_atoms": 0.321, "formation_energy_eV_per_atom": -0.258, "structure_is_from": "the Materials Project"}, {"formula": "C", "share_of_atoms": 0.279}, {"formula": "(NH4)2PdCl4", "space_group": "P422", "share_of_atoms": 0.214, "formation_energy_eV_per_atom": -0.715, "structure_is_from": "our own calculations"}, {"formula": "NH4Cl", "space_group": "P-43m", "share_of_atoms": 0.171, "formation_energy_eV_per_atom": -0.706, "structure_is_from": "the Materials Project"}, {"formula": "Pd", "share_of_atoms": 0.014}], "energy_above_that_mixture_meV_per_atom": 196}, "structure": {"cell": {"a": 7.578, "b": 10.366, "c": 10.493, "alpha": 116.05, "beta": 101.31, "gamma": 90.37}, "sites": [["N", "2i", 0.1504, 0.381, 0.2432], ["N", "2i", 0.2804, 0.6336, 0.2368], ["H", "2i", 0.0081, 0.33, 0.3714], ["H", "2i", 0.0912, 0.1809, 0.2391], ["H", "2i", 0.0409, 0.2965, 0.0194], ["H", "2i", 0.1013, 0.741, 0.8151], ["H", "2i", 0.1532, 0.546, 0.0166], ["H", "2i", 0.1907, 0.9585, 0.2652], ["H", "2i", 0.2146, 0.2028, 0.0678], ["H", "2i", 0.1964, 0.7733, 0.5164], ["H", "2i", 0.2715, 0.129, 0.5262], ["H", "2i", 0.2795, 0.9426, 0.7786], ["H", "2i", 0.2992, 0.4448, 0.456], ["H", "2i", 0.3089, 0.3276, 0.9406], ["H", "2i", 0.3832, 0.3017, 0.3189], ["H", "2i", 0.3892, 0.5894, 0.0543], ["H", "2i", 0.4202, 0.4809, 0.3437], ["H", "2i", 0.449, 0.3903, 0.116], ["H", "2i", 0.4679, 0.2731, 0.7297], ["Pd", "2i", 0.0483, 0.5804, 0.2756], ["C", "2i", 0.0281, 0.281, 0.2605], ["C", "2i", 0.1738, 0.311, 0.0901], ["C", "2i", 0.2824, 0.5442, 0.084], ["C", "2i", 0.3133, 0.39, 0.0567], ["C", "2i", 0.325, 0.4047, 0.3473], ["C", "2i", 0.3226, 0.0202, 0.3125], ["C", "2i", 0.3318, 0.8294, 0.5642], ["C", "2i", 0.3698, 0.1144, 0.4595], ["C", "2i", 0.377, 0.9243, 0.7112], ["C", "2i", 0.4212, 0.7205, 0.3206], ["C", "2i", 0.4505, 0.0011, 0.2292], ["C", "2i", 0.4569, 0.8101, 0.4767], ["Cl", "2i", 0.0491, 0.1997, 0.701], ["Cl", "2i", 0.2323, 0.4853, 0.7027], ["Cl", "2i", 0.3933, 0.8772, 0.0465]], "relaxed_in": "r²SCAN+rVV10", "before_relaxation": {"source": "a measured one from the Crystallography Open Database", "space_group": "P-1", "cell": {"a": 7.651, "b": 10.646, "c": 10.904, "alpha": 117.14, "beta": 100.86, "gamma": 91.26}, "sites": [["N", "2i", 0.1441, 0.3798, 0.2441], ["N", "2i", 0.2825, 0.627, 0.24], ["H", "2i", 0.0246, 0.3076, 0.3517], ["H", "2i", 0.0564, 0.1858, 0.2099], ["H", "2i", 0.0643, 0.2961, 0.0309], ["H", "2i", 0.0986, 0.721, 0.7929], ["H", "2i", 0.1762, 0.5366, 0.0306], ["H", "2i", 0.2091, 0.9731, 0.28], ["H", "2i", 0.2143, 0.2189, 0.0763], ["H", "2i", 0.226, 0.7737, 0.5215], ["H", "2i", 0.281, 0.132, 0.528], ["H", "2i", 0.3037, 0.9306, 0.7561], ["H", "2i", 0.307, 0.45, 0.457], ["H", "2i", 0.3156, 0.3332, 0.9645], ["H", "2i", 0.359, 0.319, 0.299], ["H", "2i", 0.385, 0.5768, 0.0684], ["H", "2i", 0.412, 0.477, 0.353], ["H", "2i", 0.4305, 0.3916, 0.1183], ["H", "2i", 0.4874, 0.2793, 0.7242], ["Pd", "2i", 0.0509, 0.5742, 0.2764], ["C", "2i", 0.021, 0.2794, 0.2541], ["C", "2i", 0.1777, 0.3117, 0.0962], ["C", "2i", 0.2875, 0.5375, 0.0909], ["C", "2i", 0.3134, 0.3889, 0.0636], ["C", "2i", 0.317, 0.4059, 0.3474], ["C", "2i", 0.3232, 0.0238, 0.3212], ["C", "2i", 0.3394, 0.8256, 0.5603], ["C", "2i", 0.3701, 0.1159, 0.464], ["C", "2i", 0.386, 0.9176, 0.6998], ["C", "2i", 0.4229, 0.7151, 0.3206], ["C", "2i", 0.4451, 0.0078, 0.2415], ["C", "2i", 0.4603, 0.8076, 0.4731], ["Cl", "2i", 0.0457, 0.2168, 0.7077], ["Cl", "2i", 0.2251, 0.488, 0.7003], ["Cl", "2i", 0.387, 0.8862, 0.0612]]}}, "measured": ["Measured at an unlisted temperature: a = 7.651 Å, b = 10.646 Å, c = 10.904 Å, α = 117.14°, β = 100.86° and γ = 91.26° (Favier et al., Dalton transactions, 2005; COD 7000022). The relaxed volume is 6.2% smaller. In the measured cell, the relaxed fractional coordinates put every atom but H within 0.17 Å of its measured place, and every H within 0.40 Å. A measured place of H is often rough, above all where it was found with X-rays, which hardly see H and put it too near the atom that it is bonded to."], "notes_on_the_results": {"notes": ["DFT reaches this structure both by itself and after a learned potential has taken the relaxation's first steps. No distortion of lower symmetry was looked for, except any that an order of spins or orbitals brings, so the crystal may be unstable against one.", "Its volume ends 6% smaller than in the measured structure from which it began. The calculation leaves out thermal and zero-point expansion.", "The strongest bonds, judged by their lengths, form separate PdC₁₂N₂H₁₇Cl₃ groups, and the shortest contact between those is H–H at 2.31 Å. Between atoms other than H it is C–C at 3.23 Å.", "No moments survive from a start with parallel spins.", "The band gap is direct, at the zone-boundary point k = (0.5, −0.5, 0). The valence bands are as high at the zone-boundary point k = (0.5, 0, 0), to within 0.01 eV. The conduction bands are as low at the zone-boundary point k = (0, 0.5, 0), to within 0.01 eV. Here k is in the reciprocal axes of the conventional cell."]}, "run_times": {"relaxation_and_ground_state": ["The learned potential PET-MAD, first guess at the structure, which DFT may not use (70 atoms): 46 s on 4 vCPUs (Intel Xeon).", "r²SCAN+rVV10 single point, 2 runs (70 atoms, 12 k-points, spin-polarised): 14 to 15 s each on 16 vCPUs (AMD EPYC).", "r²SCAN+rVV10 relaxation, 5 runs (70 atoms): from 11 s (12 k-points, 2 steps) to 35 s (12 k-points, 12 steps) on 16 vCPUs, summing to 2.2 min.", "r²SCAN+rVV10 single point with band energies, 2 runs (70 atoms, 12 k-points): 18 s (bands at 66 k-points) and 47 s (bands at 53 k-points) on 16 vCPUs.", "Together these used 63 vCPU-minutes."]}}